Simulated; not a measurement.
{"formula": "Ca3Hg2", "space_group": "P4/mbm", "property": "Bader charges", "method": {"name": "r²SCAN, with Bader's analysis of the density", "program": "our DFT code", "known_error": "In our tests on over 100 crystals, our DFT code's and VASP's mean charges of an element differed by 0.01 e in the median, and by about 0.3 e at most, in perchlorates, where our DFT code's match a calculation with all the electrons."}, "notes": ["Sites are numbered by element in the order of the structure's list, and are given only where an element's atoms differ by 0.05 e or more.", "A Bader charge is not an oxidation state: in a salt it's usually smaller, and in an alloy it also counts how the atoms share the space.", "Our own script averages the atoms' charges, and gives any maximum of the density on a bond between two like atoms of a non-metal or metalloid to those atoms.", "Electrons between the atoms, as in an electride, count as an atom's unless the density has a maximum there.", "The values leave out spin–orbit coupling."], "values": {"mean_charges_e": {"Ca": 1.25, "Hg": -1.87}, "charges_of_unlike_sites_e": {"Ca1": 1.05, "Ca2": 1.34}, "mean_basin_volumes_Å3": {"Ca": 18.4, "Hg": 47.7}}, "structure": {"cell": {"a": 8.444, "c": 4.23}, "sites": [["Ca", "2a", 0, 0, 0], ["Ca", "4h", 0.1577, 0.6577, 0.5], ["Hg", "4g", 0.3615, 0.8615, 0]], "relaxed_in": "r²SCAN", "starting_structure": "a calculated one from the Materials Project"}, "ground_state": {"method": "r²SCAN", "program": "our DFT code", "energy_above_hull_meV_per_atom": 0, "magnetic_order": "none"}, "run_times": {"this_property": ["Our DFT code, r²SCAN single point with Bader charges (10 atoms, 300 k-points): 18 s on 4 vCPUs (AMD EPYC)."]}}